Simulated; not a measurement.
{"formula": "Bi25FeO39", "space_group": "P1", "property": "band gap and magnetic moments under pressure", "method": {"name": "r²SCAN+U (U = 2.5 eV on Fe), from cells of slightly less and more volume with the shape and atoms relaxed, at 0 K", "program": "dft", "known_error": "In our tests of r²SCAN on nine mostly stiff crystals without moments, the gap's dE/d ln V was on average 1.0 eV from the measured one and its dE/dP 7 meV per GPa, though a soft crystal's error per GPa can be many times that, and those tests say nothing of a magnet's slopes."}, "notes": ["The slopes leave out spin–orbit coupling, which can change them.", "The remaining notes are on the crystal's structure and ground state.", "In our tests on oxides, the gap in r²SCAN with a U missed measured ones by 0.5 eV on average, and was about as often too wide as too narrow.", "With spin–orbit coupling a gap in r²SCAN+U is usually too narrow, so it needn't be nearer the real one than the gap without.", "r²SCAN+U can choose the wrong magnetic order, or give one to a crystal that really has none."], "caution": "The crystal's structure or ground state is in some doubt; see the notes after the results.", "structure": {"cell": {"a": 8.887, "b": 8.921, "c": 14.414, "alpha": 90.49, "beta": 90.36, "gamma": 109.79}, "sites": [["Bi", "1a", 0, 0, 0], ["Bi", "1a", -0.01, 0.3261, 0.5183], ["Bi", "1a", 0.0308, 0.6729, 0.6738], ["Bi", "1a", 0.0937, 0.623, 0.9246], ["Bi", "1a", 0.1634, 0.8282, 0.1888], ["Bi", "1a", 0.2047, 0.1939, 0.3291], ["Bi", "1a", 0.2453, 0.0738, 0.5764], ["Bi", "1a", 0.2569, 0.7327, 0.4355], ["Bi", "1a", 0.2846, 0.4204, 0.7581], ["Bi", "1a", 0.3454, 0.046, 0.8391], ["Bi", "1a", 0.3504, 0.3796, 0.0089], ["Bi", "1a", 0.4433, 0.5926, 0.2379], ["Bi", "1a", 0.49, 0.828, 0.6708], ["Bi", "1a", 0.4946, 0.4812, 0.5019], ["Bi", "1a", 0.5026, 0.8368, 0.0179], ["Bi", "1a", 0.541, 0.185, 0.1676], ["Bi", "1a", 0.5926, 0.12, 0.4165], ["Bi", "1a", 0.6538, 0.3269, 0.6891], ["Bi", "1a", 0.7099, 0.6761, 0.851], ["Bi", "1a", 0.7538, 0.2558, 0.9381], ["Bi", "1a", 0.798, 0.929, 0.2475], ["Bi", "1a", 0.8203, 0.866, 0.51], ["Bi", "1a", 0.843, 0.5467, 0.3376], ["Bi", "1a", 0.9153, 0.0823, 0.7454], ["Bi", "1a", 0.9971, 0.359, 0.1577], ["Fe", "1a", 0.7666, 0.6034, 0.0903], ["O", "1a", 0.0087, 0.1048, 0.2117], ["O", "1a", 0.0164, 0.6071, 0.4571], ["O", "1a", 0.0899, 0.316, 0.033], ["O", "1a", 0.1557, 1.0016, 0.7071], ["O", "1a", 0.1839, 0.6657, 0.7817], ["O", "1a", 0.1971, 0.1483, 0.9043], ["O", "1a", 0.2109, 0.6628, 0.2732], ["O", "1a", 0.2584, 0.7218, 0.5933], ["O", "1a", 0.2652, 0.8315, 0.9737], ["O", "1a", 0.2743, 0.3145, 0.593], ["O", "1a", 0.293, 0.3559, 0.2216], ["O", "1a", 0.3096, 0.0343, 0.2795], ["O", "1a", 0.3198, 0.5276, 0.4203], ["O", "1a", 0.3323, 0.5265, 0.9018], ["O", "1a", 0.3862, 0.6044, 0.0928], ["O", "1a", 0.4486, 0.2848, 0.4048], ["O", "1a", 0.4567, 0.2937, 0.7885], ["O", "1a", 0.4763, 0.9263, 0.1482], ["O", "1a", 0.4805, 0.0977, 0.6043], ["O", "1a", 0.4895, 0.5904, 0.7091], ["O", "1a", 0.5197, 0.1104, 0.9624], ["O", "1a", 0.5748, 0.8015, 0.5374], ["O", "1a", 0.651, 0.5063, 0.1972], ["O", "1a", 0.663, 0.502, 0.9809], ["O", "1a", 0.69, 0.6428, 0.4049], ["O", "1a", 0.6877, 0.1816, 0.2803], ["O", "1a", 0.702, 0.1604, 0.7724], ["O", "1a", 0.7574, 0.3284, 0.4715], ["O", "1a", 0.7688, 0.2242, 0.0928], ["O", "1a", 0.7829, 0.8214, 0.0948], ["O", "1a", 0.7698, 0.8494, 0.7226], ["O", "1a", 0.8127, 0.529, 0.7836], ["O", "1a", 0.825, 0.0414, 0.9188], ["O", "1a", 0.8197, 0.0204, 0.4035], ["O", "1a", 0.8832, 0.098, 0.5926], ["O", "1a", 0.9568, 0.7928, 0.9043], ["O", "1a", 0.9577, 0.7945, 0.2856], ["O", "1a", 0.9657, 0.419, 0.6476], ["O", "1a", 0.9758, 0.5903, 0.099]], "relaxed_in": "r²SCAN+U (U = 2.5 eV on Fe)", "starting_structure": "a calculated one from the Materials Project"}, "values": {"gap_slope_with_pressure_meV_per_GPa": -48.4, "gap_slope_with_log_volume_eV": 2.33, "least_direct_gap_slope_with_log_volume_eV": null, "log_moment_slope_with_log_volume": 0.0, "hydrostatic_bulk_modulus_GPa": 48.2}, "ground_state": {"method": "r²SCAN+U", "program": "dft", "energy_above_hull_meV_per_atom": 5, "band_gap_eV": 2.69, "band_gap_with_spin_orbit_eV": 2.47, "magnetic_order": "ferromagnetic", "kind_of_order_is_decided_in_this_method": false}, "notes_on_the_results": {"notes": ["With 2% less and more volume (steps of 0.02 in ln V), and the shape and atoms relaxed, in the same magnetic order, the pressure changes by +1.07 and −0.86 GPa, which is a bulk modulus of 48.2 GPa. Each 1% of volume changes a by 0.34%, b by 0.42% and c by 0.27%, and the angles too.", "The r²SCAN+U gap changes by −47 meV when squeezed and by +46 meV when stretched, so dE/d ln V is 2.33 eV and dE/dP is −48.4 meV per GPa.", "The least direct gap is given no slope, since the cell folds the bands of a smaller one.", "The integral of the spin density's size, which is 0.08 μB per atom, changes by −0.01% when squeezed and by 0.00% when stretched, so d ln m/d ln V is 0.00. The net moment doesn't change.", "The remaining notes are on the crystal's structure and ground state.", "The magnetic order is undecided, since the lowest states are too close to rank with confidence. The spins lie 8.9 Å or more apart and hardly couple, so they would be paramagnetic at all but the lowest temperatures.", "The ground state's band edges weren't searched for again with spin–orbit coupling, so its gap with that may be too wide."]}, "run_times": {"this_property": ["r²SCAN+U relaxation in a fixed cell, 9 runs (65 atoms, 48 k-points, spin-polarised): from 6.8 min (3 steps) to 30 min (8 steps) on 16 vCPUs, summing to 2.3 h.", "r²SCAN+U single point with band energies, 3 runs (65 atoms, 48 k-points, bands at 41 k-points, spin-polarised): 4.9 to 6.5 min each on 16 vCPUs (AMD EPYC), summing to 16 min.", "Together these used 42 vCPU-hours."]}}